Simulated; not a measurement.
{"formula": "YPS", "space_group": "Pnma", "property": "point defect", "of": {"defect": "P vacancy"}, "method": {"name": "HSE06 supercell at one k-point, with the atoms held where r²SCAN left them after a search in PBEsol, and corrected for its size", "program": "VASP 6.6.1, with our DFT code for the band gap and the permittivities, and pydefect 0.10.1 for the correction"}, "notes": ["Charges from +3 to −1 were calculated, in a supercell of 96 atoms whose images lie 10.8 Å apart. There, at one mean-value k-point, away from Γ, VASP relaxed 16 defect structures with PBEsol, and then, with r²SCAN, the best at each charge that the defect held. A relaxation stops, often at its first step in the second functional, once it is predicted to gain under 4 meV more in the first or 8 meV in the second, and that gain is counted. One that runs out of steps may have up to 50 meV left. The size correction (after Kumagai and Oba) uses a static permittivity of 15.5 to 19.5 by axis, from our DFT code's perturbation theory with r²SCAN. That functional gives this crystal a direct gap of only 0.55 eV, so the permittivity is a rough one, from a coarse k-mesh that avoids the points of high symmetry.", "Only the nearest neighbours are listed, so longer bonds may be left out."], "caution": "Some of these results are doubtful; see the notes after them.", "values": {"host_band_gap_eV": 0.9, "stable_charges": [1, 0, -1], "transition_levels": [{"charges": "+1/0", "above_valence_band_eV": 0.4, "below_conduction_band_eV": 0.5}, {"charges": "0/-1", "above_valence_band_eV": 0.41, "below_conduction_band_eV": 0.49}]}, "structure": {"cell": {"a": 5.378, "b": 5.335, "c": 16.744}, "sites": [["Y", "4c", 0.0124, 0.25, 0.147], ["Y", "4c", 0.4855, 0.25, 0.8619], ["P", "8d", 0.2043, 0.5386, 0.9972], ["S", "4c", 0.0089, 0.25, 0.3162], ["S", "4c", 0.4867, 0.25, 0.6888]], "relaxed_in": "r²SCAN", "starting_structure": "a calculated one from the Materials Project"}, "ground_state": {"method": "r²SCAN", "program": "our DFT code", "energy_above_hull_meV_per_atom": 0, "magnetic_order": "none"}, "notes_on_the_results": {"notes": ["VASP then ran HSE06 on five of the defect's structures and on the perfect cell, with the atoms held. Those are the states that were stable in r²SCAN or might become so, and the hybrid hasn't tested any other charge. The valence-band top is the perfect cell's highest level, moved by r²SCAN's step from its k-point to the true top, and the gap of 0.9 eV is HSE06's by our DFT code.", "As the Fermi level rises through the gap, the defect's charge goes from +1 to 0, then −1. (+1/0) lies 0.40 eV above the valence-band top and 0.50 eV below the conduction-band bottom. (0/−1) lies 0.41 eV above the valence-band top and 0.49 eV below the conduction-band bottom.", "Counting from the valence-band top, the study from r²SCAN's energies, in the same gap, has (+1/0) at 0.32 eV; (0/−1) at 0.45 eV.", "At a charge of +1, one P atom nearby moves 1.1 Å, to lie between two empty sites, and then has 2 P at 2.30 to 2.33 Å and 1 Y at 2.72 Å. At a charge of 0, with one unpaired electron and 58% of the atoms' spin on two P, its 2 nearest P (at first 2.25 Å away) move about 0.05 Å outwards. At a charge of −1, its 2 nearest P (at first 2.25 Å away) move about 0.1 Å outwards.", "The charge 0 is stable by only 0.01 eV, which is within this method's error, so it may not be stable at all.", "The remaining notes are on the crystal's structure and ground state.", "At its size, the gap in r²SCAN is typically 20 to 40% too narrow, by our tests, and can be under half the real one."], "on_the_method": {"known_error": "This sort of defect wasn't checked systematically, but donors' levels deeper than 0.1 eV were 0.3 eV from measured ones on average, and anion vacancies' 0.5 eV."}}, "run_times": {"this_property": ["Our DFT code, r²SCAN single point (24 atoms, 18 k-points): 8 s on 4 vCPUs (AMD EPYC 9R45).", "Our DFT code, HSE06 single point with band energies (24 atoms, 36 k-points, bands at 3 k-points): 4.9 min on 32 vCPUs (Intel Xeon).", "Our DFT code, r²SCAN single point with band energies (24 atoms, 36 k-points, bands at 4 k-points): 21 s on 4 vCPUs (Intel Xeon).", "Our DFT code, r²SCAN DFPT permittivity and Born charges with their ground state (24 atoms, 18 k-points): 3.3 min on 16 vCPUs (Intel Xeon).", "Our DFT code, r²SCAN DFPT Γ-point phonons with their ground state (24 atoms, 18 k-points): 28 min on 16 vCPUs (Intel Xeon).", "pydefect, finite-size charge corrections, 43 runs: 2 to 4 s each on 4 vCPUs, summing to 2.0 min.", "Its runs, timed or not, include those on the perfect crystal, and the semilocal search for the defect's structures."]}}